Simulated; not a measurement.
{"formula": "Ta3PdCu", "space_group": "I4mm", "property": "surface energy and work function", "of": {"face": "(1 0 3)", "terminations": ["half a plane of Ta, with Cu at 0.60 Å beneath it as cut", "half a plane of Ta, with Ta at 0.50 Å, Ta at 0.96 Å and Pd at 1.51 Å beneath it as cut"]}, "method": {"name": "r²SCAN on a slab", "program": "dft", "known_error": "In our r²SCAN tests, work functions were 0.2 eV too low on average and up to 0.7 (37 faces of 16 crystals), and five elements' mean surface energies within 21% of measurement; compounds' are untested."}, "notes": ["The surface stress is rough: in our test on one face of a metal, it went from 0.8 to 1.9 N/m with the mesh and the thickness.", "The cut leaves half of one plane on each side, and a face that ends in a whole plane can have very different values.", "The cut breaks 25.5 Ta–Ta (2.81 to 3.28 Å), 11.9 Ta–Pd (2.76 to 3.14 Å), 10.2 Ta–Cu (2.71 to 2.85 Å) and 6.8 Pd–Cu (2.69 Å) bonds per nm², for the two new faces together.", "The slab's two sides differ, so its energy and stress are their means, and any pair of numbers is in the order of the terminations.", "The slab is bare and stoichiometric. A learned potential (PET-OMat) chose its cut and starting positions, from which r²SCAN relaxed it, with its middle held. A reconstruction may have been missed, and no other thickness was tried.", "The values leave out spin–orbit coupling."], "values": {"mean_surface_energy_J_per_m2": 2.65, "work_function_eV": [4.21, 4.0], "mean_tensile_surface_stress_averaged_over_directions_N_per_m": 2.1, "outer_atoms_move_out_from_slab_middle_A": [{"Ta": -0.29}, {"Ta": -0.2}]}, "structure": {"cell": {"a": 3.279, "c": 14.979}, "sites": [["Ta", "2a", 0, 0, 0], ["Ta", "2a", 0, 0, 0.2163], ["Ta", "2a", 0, 0, 0.6062], ["Pd", "2a", 0, 0, 0.816], ["Cu", "2a", 0, 0, 0.4069]], "relaxed_in": "r²SCAN", "starting_structure": "a guess, made by putting other elements into another crystal's structure, and relaxing or resizing it with learned potentials", "slab": {"atoms": 60, "thickness_A": 16.4, "surface_cell": {"a": 3.28, "b": 17.92, "gamma": 90.0}}}, "ground_state": {"method": "r²SCAN", "program": "dft", "energy_above_hull_meV_per_atom": 0, "magnetic_order": "none"}, "notes_on_the_results": {"notes": ["Another cut of this face gives 2.65 J/m², as the mean of its two sides."]}, "run_times": {"this_property": ["The learned potential PET-OMat, first guess at the structure, which DFT may not use (5 atoms): 7 s on 4 vCPUs (AMD EPYC).", "The learned potential PET-OMat, screening and relaxations of candidate slabs, 3 runs (at most 112 atoms): from 26 s (1 face) to 2.4 min (14 faces) on 16 vCPUs, summing to 3.4 min.", "r²SCAN relaxation in a fixed cell, 5 runs (cell with vacuum): from 10 s (10 atoms, 121 k-points, 5 steps) to 6.0 min (60 atoms, 33 k-points, 7 steps) on 16 vCPUs, summing to 11 min.", "r²SCAN single point, 4 runs: from 29 s (10 atoms, 289 k-points, cell with vacuum) to 1.7 min (5 atoms, 2,499 k-points) on 4 vCPUs (AMD EPYC), summing to 4.5 min.", "r²SCAN single point, 5 runs: from 24 s (10 atoms, 1,632 k-points) to 2.4 min (60 atoms, 68 k-points, cell with vacuum) on 16 vCPUs (AMD EPYC), summing to 6.7 min.", "Together these used 5.8 vCPU-hours.", "These runs were for 5 cuts of its faces together."]}}